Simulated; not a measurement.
{"formula": "BiScS3", "space_group": "P2_1/m", "property": "point defect", "of": {"defect": "Pb on Bi's site"}, "method": {"name": "r²SCAN+rVV10 supercell at one k-point, searched from several starting structures in PBEsol, corrected for its size, and set against HSE06's band edges", "program": "VASP 6.6.1, with our DFT code for the band edges and the permittivity, our DFT code for the search for higher spins, and pydefect 0.10.1 for the correction", "known_error": "Twenty-four acceptors' levels were 0.26 eV from measured ones on average, and mostly too deep, and localised holes were up to 0.8 eV too deep; formation energies were 0.5 eV off for Schottky and Frenkel pairs, nearly all in halides, and a like calculation of neutral oxygen vacancies was 0.8 eV off."}, "notes": ["Charges from +3 to −1 were calculated, in a supercell of 50 atoms whose images lie 10.0 Å apart. There, at one mean-value k-point, away from Γ, VASP relaxed 16 defect structures with PBEsol, and then, with r²SCAN+rVV10, the best at each charge that the defect held. A relaxation stops, often at its first step in the second functional, once it is predicted to gain under 4 meV more in the first or 8 meV in the second, and that gain is counted. One that runs out of steps may have up to 50 meV left. The size correction (after Kumagai and Oba) uses a static permittivity of 13 to 47 by axis.", "Spin–orbit coupling is left out, and could move a level in the 6p shell of Pb by half an eV or more, though hardly one in its 6s shell.", "Only the nearest neighbours are listed, so longer bonds may be left out.", "The remaining notes are on the crystal's structure and ground state.", "Without spin–orbit coupling, the gap in r²SCAN+rVV10 of a compound of Pb, Bi or Po can be far wider than the real one, as it is in PbTe and Bi₂Te₃.", "With spin–orbit coupling a gap in r²SCAN+rVV10 is usually too narrow, so it needn't be nearer the real one than the gap without."], "caution": "Some of these results are doubtful; see the notes after them.", "values": {"host_band_gap_eV": 1.81, "stable_charges": [0, -1], "further_charges_may_be_stable": true, "transition_levels": [{"charges": "0/-1", "above_valence_band_eV": 0.26, "below_conduction_band_eV": 1.55}], "formation_energy_with_fermi_level_at_valence_band_top_eV": {"+3": 1.18, "+2": 0.9, "+1": 0.97, "0": 0.87, "-1": 1.13}, "formation_energy_with_fermi_level_in_mid_gap_eV": 0.22, "growth_for_these_energies": {"favours_the_defect": "most", "chemical_potentials_from_elements_at_0_K_eV": {"Pb": -1.44, "Bi": -1.13}, "in_equilibrium_with": ["the phases into which the crystal would decompose, in its place", "elemental S", "solid Bi₂S₃ from the Materials Project", "solid Sc₂S₃ from the Materials Project", "solid PbSc₂S₄ from the Materials Project"]}, "unpaired_electrons": {"0": 1, "-1": 0}}, "structure": {"cell": {"a": 6.365, "b": 3.831, "c": 10.6, "beta": 103.85}, "sites": [["Bi", "2e", 0.1316, 0.25, 0.1599], ["Sc", "2e", 0.2622, 0.25, 0.5174], ["S", "2e", 0.5184, 0.25, 0.3557], ["S", "2e", 0.7262, 0.25, 0.9698], ["S", "2e", 0.9536, 0.25, 0.6301]], "relaxed_in": "r²SCAN+rVV10", "starting_structure": "a calculated one from the Alexandria database"}, "ground_state": {"method": "r²SCAN+rVV10", "program": "our DFT code", "energy_above_hull_meV_per_atom": 50, "magnetic_order": "none"}, "notes_on_the_results": {"notes": ["Aligned by the mean electrostatic potential, HSE06's valence-band top lies 0.22 eV below r²SCAN+rVV10's, and its conduction-band bottom 0.24 eV above r²SCAN+rVV10's, whose gap is 1.35 eV with the supercell's settings. These values leave out spin–orbit coupling, which narrows the ground state's gap by 0.29 eV. Unless it is said below, a deep level stays put while those edges move, so its depth changes by that edge's shift.", "At the level (0/−1) the hole is localised on and around one Pb (one with 6 S neighbours). Its energy is taken from the orbital that it empties, in the distorted cell with that orbital filled, since r²SCAN would spread it out, and moves with the valence-band top from r²SCAN to HSE06. In our tests holes that spread this far over their neighbours came out 0.2 to 0.3 eV too deep in a cell of the usual size. So this acceptor may really be shallow. It isn't known whether the defect can turn positive, since no starting structure put a second hole into the first one's distortion.", "At a charge of −1, it has 6 S at 2.78 to 3.11 Å, where Bi had 6 S at 2.64 to 3.08 Å. At a charge of 0 the defect has the localised hole. 26% of its orbital is on one Pb, with 45% in all on four S nearby. The Pb's 6 bonds to S, of 2.78 to 3.11 Å, shorten by between 0.00 and 0.12 Å.", "At a charge of +1 it or the atoms near it can rearrange, but the best such structure that was found misses being stable by 0.10 eV where it comes nearest: it has 6 S at 2.83 to 3.09 Å, where Bi had 6 S at 2.64 to 3.08 Å, and lies 0.6 Å off the site, and 2 S atoms have moved 1.0 Å off their sites, and two S have formed a bond of 2.07 Å.", "These energies put the crystal 50 meV per atom above its competing phases of other formulas, so it is taken as level with them, which narrows the chemical potentials' range or fixes them.", "Where a closed shell's last filled and first empty orbitals lay close in energy and were at least partly localised, our DFT code relaxed it in r²SCAN+rVV10 both without spin and as a triplet. For the charge of +3, where they lay 0.23 eV apart, the triplet was then relaxed in VASP too, and there it lies 0.43 eV lower than the closed shell once the spread carriers have moved with the band edges (0.01 eV higher before), and so takes its place. No state with opposed spins and no net moment was sought.", "The following capture's numbers are only for information, and aren't settled, since the carrier is loosely trapped, and in GaN such a one's emission came out 0.8 eV too low. At a charge of 0 the defect can capture an electron from the conduction-band bottom, which frees 1.55 eV. The atoms then move, by 3.2 amu^½ Å in mass-weighted distance, and give 0.39 eV to phonons, so the emission peaks at 1.16 eV. Of that relaxation, 0.15 eV is the correction for the cell's size, mostly for the ions' polarisation beyond it. The motion and its forces are only those within the cell. By the forces that set off that motion, the phonons' mean energy is 30 meV, and so the Huang–Rhys factor is 13. That makes the band 0.26 eV wide at half its height in the cold, and 0.35 eV at 300 K. The two states' parabolas cross 0.87 eV up, which is the classical barrier to capture without light. Any error in HSE06's gap passes into these energies.", "With the Fermi level less than 0.69 eV below the conduction-band bottom its energy is below zero, so it would form until it had pushed the Fermi level back."]}, "run_times": {"this_property": ["Our DFT code, r²SCAN single point, 2 runs (10 atoms): 9 s (36 k-points) and 20 s (150 k-points) on 4 vCPUs (AMD EPYC).", "Our DFT code, r²SCAN single point with band energies (10 atoms, 36 k-points, bands at 101 k-points): 8 s on 16 vCPUs (AMD EPYC).", "Our DFT code, r²SCAN single point with band energies, 2 runs (10 atoms, 36 k-points): 10 s (bands at 24 k-points) and 13 s (bands at 10 k-points) on 4 vCPUs (AMD EPYC).", "Our DFT code, HSE06 single point with band energies (10 atoms, 60 k-points, bands at 1 k-point): 2.0 min on 16 vCPUs (AMD EPYC).", "Our DFT code, r²SCAN single point with band energies (10 atoms, 80 k-points, bands at 4 k-points): 11 s on 4 vCPUs (AMD EPYC).", "Our DFT code, r²SCAN DFPT Γ-point phonons, permittivity and Born charges with their ground state (10 atoms, 60 k-points, further k-points of its own for the field's response): 32 s on 16 vCPUs (AMD EPYC).", "pydefect, finite-size charge corrections, 26 runs: 2 to 5 s each on 4 vCPUs, summing to 81 s.", "Our DFT code, r²SCAN+rVV10 relaxation of a supercell's atoms, to compare its spins, 2 runs (50 atoms, 1 k-point): 46 s (3 steps) and 4.3 min (spin-polarised, 7 steps) on 4 vCPUs (Intel Xeon).", "Its runs, timed or not, include those on the perfect crystal, and any on an element, but not those behind its hull of competing phases."]}}